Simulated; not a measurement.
{"formula": "SrTiO3", "space_group": "R-3c", "property": "point defect", "of": {"defect": "interstitial Sr"}, "method": {"name": "r²SCAN supercell at one k-point, searched from several starting structures in PBEsol, corrected for its size, and set against HSE06's band edges", "program": "VASP 6.6.1, with our DFT code for the band edges and the permittivity, and pydefect 0.10.1 for the correction", "known_error": "This sort of defect wasn't checked systematically, but donors' levels deeper than 0.1 eV were 0.4 eV from measured ones on average, and anion vacancies' 0.6 eV; formation energies were 0.5 eV off for Schottky and Frenkel pairs, nearly all in halides, and a like calculation of neutral oxygen vacancies was 0.8 eV off."}, "notes": ["O₂ is taken as no richer than at 1000 K and 1 bar, and all else is at 0 K.", "Only its likeliest places were calculated, so a lower one may have been missed. Only the nearest neighbours are listed, so longer bonds may be left out. In such a compound of Ti, HSE06's gap may be too wide as well as too narrow, and the levels' depths err with it. The edges' error also passes into the formation energies of charged states, and of those with a shallow or localised carrier.", "The remaining notes are on the crystal's structure and ground state.", "The gap in r²SCAN is typically 20 to 30% too narrow, by our tests."], "caution": "Some of these results are doubtful; see the notes after them.", "structure": {"cell": {"a": 5.526, "c": 13.518}, "sites": [["Sr", "6a", 0, 0, 0.25], ["Ti", "6b", 0, 0, 0], ["O", "18e", 0.4815, 0, 0.25]], "relaxed_in": "r²SCAN", "starting_structure": "a calculated one from the Open Quantum Materials Database"}, "values": {"host_band_gap_eV": 3.4, "stable_charges": null, "transition_levels": [{"charges": "+2/+1", "above_valence_band_eV": 3.4, "below_conduction_band_eV": 0.0, "kind": "shallow donor"}, {"charges": "+1/0", "above_valence_band_eV": 3.4, "below_conduction_band_eV": 0.0, "kind": "shallow donor"}], "formation_energy_with_fermi_level_at_valence_band_top_eV": {"+2": 0.06, "+1": 3.46, "0": 6.86}, "formation_energy_with_fermi_level_in_mid_gap_eV": 3.46, "growth_for_these_energies": {"favours_the_defect": "most", "chemical_potentials_from_elements_at_0_K_eV": {"Sr": -0.82}, "in_equilibrium_with": ["solid Sr₄Ti₃O₁₀ from the Materials Project", "solid Ti₂O from the Materials Project"]}, "opposite_growth": {"chemical_potentials_from_elements_at_0_K_eV": {"Sr": -6.19}, "in_equilibrium_with": ["O₂ gas at 1000 K and 1 bar", "solid TiO₂ from the Materials Project"], "adds_to_formation_energy_eV": 5.37}}, "ground_state": {"method": "r²SCAN", "program": "our DFT code", "energy_above_hull_meV_per_atom": 0, "magnetic_order": "none"}, "notes_on_the_results": {"notes": ["By its imaginary polar vibration the perfect crystal would distort at 0 K, and these numbers are for the undistorted form.", "Charges from +2 to 0 were calculated, in a supercell of 60 atoms whose images lie 9.6 Å apart. There, at one mean-value k-point, away from Γ, VASP relaxed six defect structures with PBEsol, and then, with r²SCAN, the best at each charge that the defect held. A relaxation stops, often at its first step in the second functional, once it is predicted to gain under 4 meV more in the first or 8 meV in the second, and that gain is counted. One that runs out of steps may have up to 50 meV left. The size correction (after Kumagai and Oba) uses a static permittivity taken as over 200. In our DFT code's perturbation theory with r²SCAN a polar vibration is imaginary, at 92i cm⁻¹, so the crystal has no static permittivity of its own, and that vibration is taken as real and very soft.", "Aligned by the mean electrostatic potential, HSE06's valence-band top lies 0.70 eV below r²SCAN's, and its conduction-band bottom 0.40 eV above r²SCAN's, whose gap is 2.31 eV with the supercell's settings. Unless it is said below, a deep level stays put while those edges move, so its depth changes by that edge's shift.", "The level (+2/+1) is shallow: no deeper state of its electron was found by a search that began in PBEsol, and a hydrogen-like model with a calculated band mass of 0.86 free-electron masses binds it by under 0.01 eV. The level (+1/0) is shallow: no deeper state of its electron was found by a search that began in PBEsol, and a hydrogen-like model with a calculated band mass of 0.86 free-electron masses binds it by under 0.01 eV.", "At a charge of +2, it has 6 O at 2.26 to 2.73 Å and 1 Sr at 2.45 Å, and one Sr atom has moved 1.2 Å away from it.", "From its element at 0 K, whatever else that would form, it costs 0.82 eV less.", "No run was made at a negative charge, since the search stops where PBEsol shows no level of the defect's own for more electrons, so such a state isn't ruled out.", "A separate search, for the crystal's doping limits, found this defect lower, with a formation energy at the valence-band top of −0.68 eV at a charge of +3. So which charges are stable isn't settled, nor is any level or energy that this undercuts.", "These numbers aren't settled, and are only for information. The charges that came out stable are +2, +1 and 0."]}, "run_times": {"this_property": ["Our DFT code, r²SCAN single point, 2 runs (10 atoms): 6 s (4×4×4 k-mesh) and 6 s (7×7×7 k-mesh) on 4 vCPUs (AMD EPYC).", "Our DFT code, HSE06 single point (10 atoms, 4×4×4 k-mesh): 10 s on 16 vCPUs (AMD EPYC).", "Our DFT code, r²SCAN single point with band energies (10 atoms, 243 k-points, bands at 4 k-points): 7 s on 4 vCPUs (AMD EPYC).", "Our DFT code, r²SCAN DFPT Γ-point phonons, permittivity and Born charges with their ground state (10 atoms, 5×5×5 k-mesh, further k-points of its own for the field's response): 19 s on 16 vCPUs (AMD EPYC).", "pydefect, finite-size charge corrections, 7 runs: 2 to 4 s each on 4 vCPUs, summing to 20 s.", "Its runs, timed or not, include those on the perfect crystal, and any on an element, but not those behind its hull of competing phases."]}}